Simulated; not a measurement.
{"film": "amorphous Al₂SiO₅", "gas": "HF", "bond": "Si–O", "reaction": "Si–O + HF → Si–F + H–O", "method": "Plane-wave PAW DFT in VASP 6.6.1, at Γ, in fixed periodic cells with one molecule and no spin. The learned potential PET-MAD, with D3(BJ), proposed paths from each bond's roomiest sides, chose the bonds that DFT repeats, and chose the optimiser's steps. r²SCAN+rVV10 converged every minimum and saddle on its own forces at 400 eV, and relaxed down both sides of each saddle. Vibrations, and the energies that an outcome or a doubt quotes, are also at those settings. The other energies are single points at those structures, at 600 eV and with harder PAW datasets for most non-metals, in r²SCAN+rVV10, r²SCAN, rev-vdW-DF2 and PBE0-D3(BJ), of which the last three may prefer other structures. The top and the products were also tried as a triplet and with opposed spins, in r²SCAN+rVV10.", "cells": "The film is modelled by 6 periodic cells, with no surface, which were chosen from 8 for a low energy, a wide gap and few dangling bonds. First the learned potential PET-MAD-S 1.6 quenched them from the melt at a median of about 70 K/ps, with springs to keep hot anions from pairing. r²SCAN, in an earlier build of our DFT code, then aged each by keeping whichever of over 100 local disturbances lowered it, and r²SCAN+rVV10 relaxed it to zero stress. This record uses 3 of them, with their atoms relaxed again in VASP.", "atoms_in_a_cell": {"Al": 28, "O": 70, "Si": 14}, "check_against_measurements": "These reactions missed our check against the literature, which is thin, and covers only H₂O and H₂ at Si–O, Ge–O, Si–Si and Si–N. With zero-point energies, r²SCAN+rVV10's lowest energies of reaction were 0.5 to 1.6 eV under four measured enthalpies, in silica, a sodium silicate and amorphous silicon, with one sign right. That mean error of 1.1 eV, or 530% of their size, misses both our first mark of 35% and the looser 0.3 eV that replaced it. Looking afterwards, we found each measured value between our lowest and typical ones, so these quickly made cells' most strained bonds are probably weaker than those that such measurements see. Only two of three measured orders were right, as H₂ came out harder to free from silicon than from its nitride. Two barriers met their mark of 25% on average, which says little: H₂'s release from silicon was 36% too high, and SiO₂'s typical barrier for H₂O matched a value that a model only extrapolates from the growth of cracks.", "known_errors": "In 14 such reactions of small molecules, all four functionals put the top too low against CCSD(T), by 0.16 to 0.23 eV on average (12 to 18%). So their agreement doesn't bound the error, and a rate may be 10³ to 10⁴ times too high at 25 °C, though tunnelling would raise the true one. Their energies of reaction were 0.03 to 0.05 eV off (4 to 8%). At 26 bonds in films, none of them a sulphide or selenide, our second DFT code agreed in r²SCAN+rVV10 to about 0.01 eV (1 to 2%). So did a 2×2×2 mesh, but for In₂O₃ and silicon's Si–Si, where it was 0.05 to 0.08 eV higher (3 to 13%). The search can miss the molecule's lowest pose near a bond, which leaves a barrier too low. The rest is by the learned potential. In a cell twice as wide, tops moved by 0.05 eV on average (3%) and products by 0.08 eV (13%), mostly down. The choice of random bonds leaves a typical value unsure by about 0.2 eV (11% of a top, and 27% of an energy of reaction), and a lowest value depends on these cells' few most strained bonds. The search is less sure in a film with a metal. In three of six such cases, twice the effort found a top or products 0.3 to 0.4 eV lower (about half the lowest values' mean size). It moved medians by up to 0.4 eV (45% of their mean size) for H₂O, and by up to 1.9 eV (160%) for HBr in Al₂O₃, so a large molecule's typical values in a dense film mean little.", "definitions": "The molecule H–Y splits across one of the film's bonds M–X, to give M–Y and X–H. Here M is Si, X is O, and Y is the molecule's F. In a silicate X may have no second Si, so that the reaction there cuts no bridge between two Si. Energies over the free gas include the strain of making room in a cell of fixed volume, which a surface would spare, and which can outweigh the bonds' own energies in a dense film or for a large molecule. The molecule reacts alone, inside the film. A second molecule, a surface, a charge or a radical can lower the barrier greatly. Other reactions, as where H goes to an atom that isn't bonded to M, weren't searched, and may be easier or end lower. These products too may lie lower once they have moved further apart. The top is the path's highest saddle, and the barrier counts from the lowest minimum found before it, which is usually the intact molecule near the bond or bound to M. Its way through the film to that minimum isn't included, and may be the slower step. The potential also proposed other forms of the molecule and of the products near the path's two ends, and the ways between those and the path weren't followed. The energy of reaction is that of the products' lowest form found. Where the film relaxed lower once the gas was taken away, energies count from that. Rates are for one bond, by harmonic transition-state theory, with no tunnelling or back reaction. Only the molecule, M, X and X's own H vibrate, none more softly than 60 cm⁻¹. A prefactor goes with the barrier as given, and so holds the zero-point term. The rate at 1 bar is the rate once there times the chance that a molecule is there, in equilibrium with an ideal gas, and free energies have each gas at 1 bar. The film needn't last at these temperatures.", "search": "The cells have 170 such bonds. The potential searched 24 at random, and 24 more whose tops or products were their cell's lowest in a quicker look at the rest. At the random ones it found a saddle at 16, the molecule splitting at another bond first at 5, products that didn't last at 1, other bonds reacting too or instead at 1 and no path at 1. Those counts aren't DFT's.", "summary_eV": {"the lowest top over the free gas": {"r²SCAN+rVV10": -0.28, "r²SCAN": -0.09, "rev-vdW-DF2": -0.09, "PBE0-D3(BJ)": -0.08, "note": "Of the 7 bonds studied, the molecule splits at another bond first at 3. By the potential, the molecule splits at another bond first at 5 of 24 random bonds, so it may have easier ways to react. M and X stay bonded."}, "the barrier at the bond with the lowest top": {"r²SCAN+rVV10": 0.1, "r²SCAN": 0.1, "rev-vdW-DF2": 0.08, "PBE0-D3(BJ)": 0.12, "note": "Of the 7 bonds studied, the molecule splits at another bond first at 3. By the potential, the molecule splits at another bond first at 5 of 24 random bonds, so it may have easier ways to react. M and X stay bonded."}, "the lowest energy of reaction": {"r²SCAN+rVV10": -1.21, "r²SCAN": -1.03, "rev-vdW-DF2": -0.97, "PBE0-D3(BJ)": -1.0}, "a typical top over the free gas": {"r²SCAN+rVV10": 0.93, "r²SCAN": 1.13, "rev-vdW-DF2": 0.98, "PBE0-D3(BJ)": 1.13, "note": "It's over 2 bonds. Of the 3 typical bonds studied, the molecule splits at another bond first at 1. A doubt at one of them: With the gas taken from the path's start, the film relaxes to a form 0.14 eV over its first, so energies over the bare film may be too high by as much, and the barrier off by as much."}, "a typical barrier": {"r²SCAN+rVV10": 1.42, "r²SCAN": 1.41, "rev-vdW-DF2": 1.39, "PBE0-D3(BJ)": 1.4, "note": "It's over 2 bonds. Of the 3 typical bonds studied, the molecule splits at another bond first at 1. A doubt at one of them: With the gas taken from the path's start, the film relaxes to a form 0.14 eV over its first, so energies over the bare film may be too high by as much, and the barrier off by as much."}, "a typical energy of reaction": {"r²SCAN+rVV10": -0.06, "r²SCAN": 0.12, "rev-vdW-DF2": 0.13, "PBE0-D3(BJ)": 0.07, "note": "It's over 3 bonds. A doubt at one of them: With the gas taken from the path's start, the film relaxes to a form 0.14 eV over its first, so energies over the bare film may be too high by as much, and the barrier off by as much."}}, "methods_agree_on": {"the sign of the lowest energy of reaction": true, "the sign of a typical energy of reaction": false, "the order of the bonds' tops": true, "the order of their energies of reaction": true}, "bonds": [{"cell": 1, "atoms_M_and_X": [111, 31], "chosen_for": "a low top", "no_result": "r²SCAN+rVV10 gave no result here. The products fell back."}, {"cell": 2, "atoms_M_and_X": [101, 49], "chosen_for": "a low top", "outcome": "By DFT, the molecule splits at another bond first, so only these products are given, as DFT relaxed them from the potential's.", "over_the_free_gas_and_the_bare_film_eV": {"products": {"r²SCAN+rVV10": -0.59, "r²SCAN": -0.42, "rev-vdW-DF2": -0.34, "PBE0-D3(BJ)": -0.46}}, "r²SCAN+rVV10": {"zero-point_energies_to_add_eV": {"products": 0.13}, "bare_film": {"M's_neighbours_Å": "O 1.67, O 1.72, O 1.74, O 1.75, O 1.79", "X's_neighbours_Å": "Si 1.72, Al 1.82, Al 1.90", "angles_at_X_from_M_degrees": [98, 132], "distances_Å": {"M–X": 1.72}, "Bader_charges": {"M": 3.25, "X": -1.65}, "gap_at_Γ_eV": {"r²SCAN+rVV10": 4.51, "PBE0-D3(BJ)": 6.47}}, "products": {"distances_Å": {"M–X": 2.6, "M–Y": 1.64, "Y–H": 2.02, "X–H": 1.0}, "Bader_charges": {"M": 3.25, "X": -1.52, "Y": -0.86, "H": 0.66}, "Y's_neighbours_Å": "Si 1.64", "gap_at_Γ_eV": {"r²SCAN+rVV10": 4.39, "PBE0-D3(BJ)": 6.35}}, "atoms_about_M_in_the_products_Å": "Si(M) 0.00 0.00 0.00; O 0.06 0.08 1.59; F(Y) 1.52 0.57 -0.25; O -0.81 1.48 -0.35; O 0.52 -1.65 -0.25; O -1.81 -0.59 -0.36; O(X) 0.73 -0.14 -2.50; H(H) 1.56 0.35 -2.26; Al -2.61 1.18 -0.56; Al 0.96 -1.88 -2.03; O 0.06 2.46 -2.57; O 1.50 3.21 -0.70; Al -0.06 1.03 -3.68; O 2.60 -2.34 -1.79; O 2.70 1.64 -2.40; Si 1.66 2.85 -2.26; O 0.12 -2.60 -3.32; O -1.58 0.45 -4.05; Al 4.32 1.22 -1.91; O 3.06 -1.08 -3.93; O 1.05 1.49 -4.94", "rates": {"25 °C": {"free_energy_of_reaction_eV": -0.05}, "400 °C": {"free_energy_of_reaction_eV": 0.54}, "900 °C": {"free_energy_of_reaction_eV": 1.31}}}}, {"cell": 2, "atoms_M_and_X": [104, 90], "chosen_for": "a low top", "outcome": "The path has 4 saddles. On the way H rests on another atom than X. M and X stay bonded in the products.", "over_the_free_gas_and_the_bare_film_eV": {"before the top": {"r²SCAN+rVV10": -0.77, "r²SCAN": -0.58, "rev-vdW-DF2": -0.69, "PBE0-D3(BJ)": -0.59}, "top": {"r²SCAN+rVV10": -0.17, "r²SCAN": 0.02, "rev-vdW-DF2": 0.04, "PBE0-D3(BJ)": 0.02}, "products": {"r²SCAN+rVV10": -0.54, "r²SCAN": -0.36, "rev-vdW-DF2": -0.33, "PBE0-D3(BJ)": -0.39}}, "barrier_eV": {"r²SCAN+rVV10": 0.6, "r²SCAN": 0.6, "rev-vdW-DF2": 0.73, "PBE0-D3(BJ)": 0.61}, "r²SCAN+rVV10": {"zero-point_energies_to_add_eV": {"before the top": 0.07, "top": 0.1, "products": 0.07}, "top's_imaginary_wavenumber_with_the_rest_of_the_film_held_per_cm": 297, "each_step's_start,_saddle_and_end_over_the_path's_start,_at_the_search's_settings,_eV": [[0.0, 0.48, 0.38], [0.38, 0.59, 0.05], [0.05, 0.12, 0.12], [0.12, 0.19, 0.19]], "bare_film": {"M's_neighbours_Å": "O 1.58, O 1.62, O 1.63, O 1.76", "X's_neighbours_Å": "Si 1.58, Al 1.71", "angles_at_X_from_M_degrees": [142], "distances_Å": {"M–X": 1.58}, "Bader_charges": {"M": 3.24, "X": -1.62}, "gap_at_Γ_eV": {"r²SCAN+rVV10": 4.51, "PBE0-D3(BJ)": 6.47}}, "before the top": {"distances_Å": {"M–X": 1.57, "M–Y": 3.89, "Y–H": 0.99, "X–H": 2.59}, "Bader_charges": {"M": 3.24, "X": -1.62, "Y": -0.8, "H": 0.74}, "Y's_neighbours_Å": "H 0.99", "gap_at_Γ_eV": {"r²SCAN+rVV10": 4.55, "PBE0-D3(BJ)": 6.51}}, "top": {"distances_Å": {"M–X": 1.71, "M–Y": 2.55, "Y–H": 2.08, "X–H": 0.98}, "Bader_charges": {"M": 3.23, "X": -1.51, "Y": -0.88, "H": 0.69}, "other_bonds_changed": {"made": {"Al–F(Y)": 1}}, "gap_at_Γ_eV": {"r²SCAN+rVV10": 4.46, "PBE0-D3(BJ)": 6.41}}, "products": {"distances_Å": {"M–X": 1.72, "M–Y": 1.83, "Y–H": 3.16, "X–H": 1.04}, "Bader_charges": {"M": 3.25, "X": -1.55, "Y": -0.89, "H": 0.69}, "Y's_neighbours_Å": "Si 1.83, Al 1.98", "other_bonds_changed": {"made": {"Al–F(Y)": 1}}, "gap_at_Γ_eV": {"r²SCAN+rVV10": 4.52, "PBE0-D3(BJ)": 6.48}}, "atoms_about_M_at_the_top_Å": "Si(M) 0.00 0.00 0.00; O -0.86 -1.16 -0.70; O 0.19 -0.12 1.61; O 1.65 0.27 -0.16; O(X) -0.73 1.44 -0.58; H(H) -1.69 1.23 -0.60; F(Y) -2.09 0.59 1.34; O 1.16 0.40 -2.57; Al 1.97 0.67 1.96; Si 2.45 0.42 -1.65; Al -1.26 -0.09 2.77; Al -0.53 3.27 -0.49; O 1.23 3.49 -0.35; O -1.13 3.67 1.07; O -1.30 2.22 -3.23; O -0.89 1.42 3.81; O -2.92 -0.73 3.21; Al -4.13 0.51 2.86; O -4.92 0.42 1.30; O -3.41 2.00 3.32", "rates": {"25 °C": {"log10_prefactor_per_s": 11.9, "log10_rate_once_there_per_s": 1.7, "log10_rate_at_1_bar_per_s": 1.7, "its_range_over_the_methods": [-0.5, 1.8], "free_energy_of_reaction_eV": -0.04}, "400 °C": {"log10_prefactor_per_s": 12.2, "log10_rate_once_there_per_s": 7.7, "log10_rate_at_1_bar_per_s": 5.8, "its_range_over_the_methods": [4.3, 5.8], "free_energy_of_reaction_eV": 0.56}, "900 °C": {"log10_prefactor_per_s": 12.3, "log10_rate_once_there_per_s": 9.7, "log10_rate_at_1_bar_per_s": 5.7, "its_range_over_the_methods": [4.8, 5.7], "free_energy_of_reaction_eV": 1.34}}}}, {"cell": 2, "atoms_M_and_X": [106, 61], "chosen_for": "low products", "outcome": "By DFT, the molecule splits at another bond first, so only these products are given, as DFT relaxed them from the potential's.", "over_the_free_gas_and_the_bare_film_eV": {"products": {"r²SCAN+rVV10": -1.21, "r²SCAN": -1.03, "rev-vdW-DF2": -0.97, "PBE0-D3(BJ)": -1.0}}, "r²SCAN+rVV10": {"zero-point_energies_to_add_eV": {"products": 0.12}, "bare_film": {"M's_neighbours_Å": "O 1.59, O 1.61, O 1.62, O 1.74", "X's_neighbours_Å": "Si 1.61, Al 1.71", "angles_at_X_from_M_degrees": [155], "distances_Å": {"M–X": 1.61}, "Bader_charges": {"M": 3.25, "X": -1.64}, "gap_at_Γ_eV": {"r²SCAN+rVV10": 4.51, "PBE0-D3(BJ)": 6.47}}, "products": {"distances_Å": {"M–X": 3.14, "M–Y": 1.69, "Y–H": 3.07, "X–H": 0.97}, "Bader_charges": {"M": 3.25, "X": -1.47, "Y": -0.9, "H": 0.64}, "Y's_neighbours_Å": "Si 1.69, Al 1.91", "other_bonds_changed": {"made": {"Al–F(Y)": 1, "Al–O(X)": 1}, "parted": {"Al–O": 1}}, "gap_at_Γ_eV": {"r²SCAN+rVV10": 4.21, "PBE0-D3(BJ)": 6.17}}, "atoms_about_M_in_the_products_Å": "Si(M) 0.00 0.00 0.00; O -1.34 -0.62 0.51; O 1.36 -0.78 0.25; O 0.03 0.70 -1.51; F(Y) 0.23 1.37 0.96; O(X) 0.34 -0.23 3.11; H(H) 1.01 -0.89 2.89; Al 0.79 1.54 2.78; O 1.85 -3.11 1.27; O 2.49 1.42 2.73; Al -1.27 -1.16 3.70; O 0.26 3.39 2.62; O -1.80 0.54 3.90; O -0.34 -2.66 3.56; O 0.38 1.98 4.48; Al 0.93 0.68 5.58; O 2.41 -0.07 5.20", "rates": {"25 °C": {"free_energy_of_reaction_eV": -0.67}, "400 °C": {"free_energy_of_reaction_eV": -0.07}, "900 °C": {"free_energy_of_reaction_eV": 0.69}}}}, {"cell": 2, "atoms_M_and_X": [107, 86], "chosen_for": "being typical", "outcome": "The path has one saddle. The barrier counts from another minimum of the molecule's, which lies 0.22 eV under the path's start. That minimum was found close by in another search, which may not be among these runs. The molecule rests on another atom than M, and the barrier includes its move from there, where it may split more easily. The products' lowest form is 0.32 eV under the path's own end.", "over_the_free_gas_and_the_bare_film_eV": {"before the top": {"r²SCAN+rVV10": -0.48, "r²SCAN": -0.28, "rev-vdW-DF2": -0.41, "PBE0-D3(BJ)": -0.27}, "top": {"r²SCAN+rVV10": 1.02, "r²SCAN": 1.22, "rev-vdW-DF2": 1.04, "PBE0-D3(BJ)": 1.24}, "products": {"r²SCAN+rVV10": -0.17, "r²SCAN": 0.01, "rev-vdW-DF2": -0.03, "PBE0-D3(BJ)": -0.04}}, "barrier_eV": {"r²SCAN+rVV10": 1.51, "r²SCAN": 1.51, "rev-vdW-DF2": 1.45, "PBE0-D3(BJ)": 1.51}, "r²SCAN+rVV10": {"zero-point_energies_to_add_eV": {"before the top": 0.07, "top": -0.01, "products": 0.11}, "top's_imaginary_wavenumber_with_the_rest_of_the_film_held_per_cm": 553, "bare_film": {"M's_neighbours_Å": "O 1.57, O 1.58, O 1.66, O 1.70", "X's_neighbours_Å": "Si 1.70, Si 1.70, Al 2.02", "angles_at_X_from_M_degrees": [92, 139], "distances_Å": {"M–X": 1.7}, "Bader_charges": {"M": 3.24, "X": -1.67}, "gap_at_Γ_eV": {"r²SCAN+rVV10": 4.51, "PBE0-D3(BJ)": 6.47}}, "before the top": {"distances_Å": {"M–X": 1.7, "M–Y": 4.41, "Y–H": 1.04, "X–H": 4.1}, "Bader_charges": {"M": 3.24, "X": -1.67, "Y": -0.83, "H": 0.73}, "Y's_neighbours_Å": "H 1.04, Al 2.03", "other_bonds_changed": {"made": {"Al–F(Y)": 1}}, "gap_at_Γ_eV": {"r²SCAN+rVV10": 4.48, "PBE0-D3(BJ)": 6.45}}, "top": {"distances_Å": {"M–X": 1.86, "M–Y": 1.93, "Y–H": 1.16, "X–H": 1.22}, "Bader_charges": {"M": 3.24, "X": -1.58, "Y": -0.8, "H": 0.69}, "other_bonds_changed": {"made": {"Al–O": 1}}, "gap_at_Γ_eV": {"r²SCAN+rVV10": 4.55, "PBE0-D3(BJ)": 6.52}}, "products": {"distances_Å": {"M–X": 3.3, "M–Y": 1.85, "Y–H": 1.49, "X–H": 0.99}, "Bader_charges": {"M": 3.24, "X": -1.53, "Y": -0.88, "H": 0.68}, "Y's_neighbours_Å": "Si 1.85, Al 2.06", "other_bonds_changed": {"made": {"Al–O": 1, "Al–F(Y)": 1, "O–Si": 1, "O–Si(M)": 1}}, "gap_at_Γ_eV": {"r²SCAN+rVV10": 4.32, "PBE0-D3(BJ)": 6.29}}, "atoms_about_M_at_the_top_Å": "Si(M) 0.00 0.00 0.00; O 0.83 -0.38 -1.31; O -1.61 0.00 -0.40; O 0.53 1.55 0.30; O(X) -0.18 -1.74 0.63; F(Y) -0.26 0.01 1.91; H(H) -0.35 -1.12 1.67; Al -2.21 -1.65 0.08; Al 2.33 1.63 0.61; O 2.55 0.58 1.94; O -2.48 -1.43 1.77; Si 0.90 -3.10 1.00; O 2.19 -2.60 0.17; O -2.06 -3.19 -0.88; O 0.88 -3.17 2.59; O 1.10 2.09 3.51; O 0.03 -4.28 0.29", "rates": {"25 °C": {"log10_prefactor_per_s": 14.1, "log10_rate_once_there_per_s": -11.4, "log10_rate_at_1_bar_per_s": -11.7, "its_range_over_the_methods": [-15.1, -11.7], "free_energy_of_reaction_eV": 0.37}, "400 °C": {"log10_prefactor_per_s": 13.6, "log10_rate_once_there_per_s": 2.3, "log10_rate_at_1_bar_per_s": -2.1, "its_range_over_the_methods": [-3.8, -2.1], "free_energy_of_reaction_eV": 0.96}, "900 °C": {"log10_prefactor_per_s": 13.5, "log10_rate_once_there_per_s": 7.0, "log10_rate_at_1_bar_per_s": 1.2, "its_range_over_the_methods": [0.2, 1.2], "free_energy_of_reaction_eV": 1.72}}}, "doubts": ["Some of these results are doubtful; see the notes after them."], "notes_on_the_results": {"doubts": ["With the gas taken from the path's start, the film relaxes to a form 0.14 eV over its first, so energies over the bare film may be too high by as much, and the barrier off by as much."]}}, {"cell": 2, "atoms_M_and_X": [108, 46], "chosen_for": "being typical", "outcome": "By DFT, the molecule splits at another bond first, so only these products are given, as DFT relaxed them from the potential's.", "over_the_free_gas_and_the_bare_film_eV": {"products": {"r²SCAN+rVV10": 0.11, "r²SCAN": 0.28, "rev-vdW-DF2": 0.4, "PBE0-D3(BJ)": 0.23}}, "r²SCAN+rVV10": {"zero-point_energies_to_add_eV": {"products": 0.14}, "bare_film": {"M's_neighbours_Å": "O 1.59, O 1.62, O 1.64, O 1.66", "X's_neighbours_Å": "Si 1.64, Al 1.75", "angles_at_X_from_M_degrees": [129], "distances_Å": {"M–X": 1.64}, "Bader_charges": {"M": 3.25, "X": -1.64}, "gap_at_Γ_eV": {"r²SCAN+rVV10": 4.51, "PBE0-D3(BJ)": 6.47}}, "products": {"distances_Å": {"M–X": 2.53, "M–Y": 1.63, "Y–H": 1.87, "X–H": 0.97}, "Bader_charges": {"M": 3.26, "X": -1.48, "Y": -0.87, "H": 0.65}, "Y's_neighbours_Å": "Si 1.63", "gap_at_Γ_eV": {"r²SCAN+rVV10": 4.48, "PBE0-D3(BJ)": 6.43}}, "atoms_about_M_in_the_products_Å": "Si(M) 0.00 0.00 0.00; O 1.22 0.80 0.62; O -1.28 0.22 0.95; F(Y) -0.23 -1.60 -0.23; O -0.19 0.54 -1.55; H(H) 1.59 -1.96 -0.02; O(X) 2.04 -1.35 -0.63; O 0.66 -1.10 2.54; O 1.24 -0.65 -3.33; Al 2.04 -1.88 -2.34; O -1.05 -3.08 1.74; O 3.97 0.42 0.23; Al 3.89 -1.24 -0.37; O 1.48 -3.57 2.18; O 1.64 -3.55 -2.29; O 3.79 -1.54 -2.17; O 3.78 -2.69 0.66", "rates": {"25 °C": {"free_energy_of_reaction_eV": 0.68}, "400 °C": {"free_energy_of_reaction_eV": 1.28}, "900 °C": {"free_energy_of_reaction_eV": 2.06}}}}, {"cell": 2, "atoms_M_and_X": [112, 44], "chosen_for": "being typical", "outcome": "The path has 2 saddles. The molecule rests on another atom than M, and the barrier includes its move from there, where it may split more easily. With the rest of the film held, the reacting atoms have no unstable vibration at the top, so their softest stands in for it, and any rate is rougher.", "over_the_free_gas_and_the_bare_film_eV": {"before the top": {"r²SCAN+rVV10": -0.48, "r²SCAN": -0.28, "rev-vdW-DF2": -0.41, "PBE0-D3(BJ)": -0.27}, "top": {"r²SCAN+rVV10": 0.84, "r²SCAN": 1.04, "rev-vdW-DF2": 0.92, "PBE0-D3(BJ)": 1.03}, "products": {"r²SCAN+rVV10": -0.13, "r²SCAN": 0.07, "rev-vdW-DF2": 0.02, "PBE0-D3(BJ)": 0.02}}, "barrier_eV": {"r²SCAN+rVV10": 1.33, "r²SCAN": 1.32, "rev-vdW-DF2": 1.33, "PBE0-D3(BJ)": 1.3}, "r²SCAN+rVV10": {"zero-point_energies_to_add_eV": {"before the top": 0.06, "top": 0.09, "products": 0.14}, "each_step's_start,_saddle_and_end_over_the_path's_start,_at_the_search's_settings,_eV": [[0.0, 1.36, 1.33], [1.35, 1.38, 0.39]], "bare_film": {"M's_neighbours_Å": "O 1.60, O 1.60, O 1.60, O 1.63", "X's_neighbours_Å": "Si 1.62, Si 1.63", "angles_at_X_from_M_degrees": [170], "distances_Å": {"M–X": 1.63}, "Bader_charges": {"M": 3.26, "X": -1.66}, "gap_at_Γ_eV": {"r²SCAN+rVV10": 4.51, "PBE0-D3(BJ)": 6.47}}, "before the top": {"distances_Å": {"M–X": 1.7, "M–Y": 3.51, "Y–H": 1.04, "X–H": 1.37}, "Bader_charges": {"M": 3.25, "X": -1.61, "Y": -0.83, "H": 0.73}, "Y's_neighbours_Å": "H 1.04, Al 2.03", "other_bonds_changed": {"made": {"Al–F(Y)": 1}}, "gap_at_Γ_eV": {"r²SCAN+rVV10": 4.48, "PBE0-D3(BJ)": 6.45}}, "top": {"distances_Å": {"M–X": 2.18, "M–Y": 1.69, "Y–H": 1.67, "X–H": 0.98}, "Bader_charges": {"M": 3.24, "X": -1.49, "Y": -0.86, "H": 0.66}, "other_bonds_changed": {"parted": {"Al–O": 1}}, "gap_at_Γ_eV": {"r²SCAN+rVV10": 4.45, "PBE0-D3(BJ)": 6.46}}, "products": {"distances_Å": {"M–X": 3.57, "M–Y": 1.66, "Y–H": 1.49, "X–H": 0.99}, "Bader_charges": {"M": 3.26, "X": -1.55, "Y": -0.87, "H": 0.69}, "Y's_neighbours_Å": "Si 1.66", "other_bonds_changed": {"made": {"Al–O(X)": 1}, "parted": {"Al–O": 1}}, "gap_at_Γ_eV": {"r²SCAN+rVV10": 4.5, "PBE0-D3(BJ)": 6.45}}, "atoms_about_M_at_the_top_Å": "Si(M) 0.00 0.00 0.00; O 0.65 -0.08 -1.46; O 0.82 1.22 0.72; O 0.33 -1.13 1.17; F(Y) -1.41 -0.83 -0.41; O(X) -1.64 1.41 -0.22; H(H) -2.09 0.68 -0.68; Al 0.11 0.88 -2.77; Si -0.51 -2.25 1.91; O -1.62 0.53 -2.93; O -2.10 -2.41 1.45; Si -2.73 2.67 -0.10; O -1.49 -3.69 -0.89; O -2.14 3.73 0.92; O -2.62 3.26 -1.72; O -4.13 2.07 0.36", "rates": {"25 °C": {"log10_prefactor_per_s": 12.1, "log10_rate_once_there_per_s": -10.3, "log10_rate_at_1_bar_per_s": -10.6, "its_range_over_the_methods": [-13.6, -10.6], "free_energy_of_reaction_eV": 0.43}, "400 °C": {"log10_prefactor_per_s": 12.6, "log10_rate_once_there_per_s": 2.7, "log10_rate_at_1_bar_per_s": -1.8, "its_range_over_the_methods": [-3.2, -1.8], "free_energy_of_reaction_eV": 1.04}, "900 °C": {"log10_prefactor_per_s": 12.8, "log10_rate_once_there_per_s": 7.1, "log10_rate_at_1_bar_per_s": 1.2, "its_range_over_the_methods": [0.4, 1.2], "free_energy_of_reaction_eV": 1.83}}}}, {"cell": 3, "atoms_M_and_X": [104, 91], "chosen_for": "a low top", "outcome": "The path has one saddle. With the rest of the film held, the reacting atoms have no unstable vibration at the top, so their softest stands in for it, and any rate is rougher. M and X stay bonded in the products.", "over_the_free_gas_and_the_bare_film_eV": {"before the top": {"r²SCAN+rVV10": -0.37, "r²SCAN": -0.19, "rev-vdW-DF2": -0.17, "PBE0-D3(BJ)": -0.2}, "top": {"r²SCAN+rVV10": -0.28, "r²SCAN": -0.09, "rev-vdW-DF2": -0.09, "PBE0-D3(BJ)": -0.08}, "products": {"r²SCAN+rVV10": -0.75, "r²SCAN": -0.56, "rev-vdW-DF2": -0.63, "PBE0-D3(BJ)": -0.54}}, "barrier_eV": {"r²SCAN+rVV10": 0.1, "r²SCAN": 0.1, "rev-vdW-DF2": 0.08, "PBE0-D3(BJ)": 0.12}, "r²SCAN+rVV10": {"zero-point_energies_to_add_eV": {"before the top": 0.08, "top": 0.04, "products": 0.11}, "bare_film": {"M's_neighbours_Å": "O 1.57, O 1.60, O 1.64, O 1.65", "X's_neighbours_Å": "Si 1.57, Al 1.77", "angles_at_X_from_M_degrees": [121], "distances_Å": {"M–X": 1.57}, "Bader_charges": {"M": 3.24, "X": -1.62}, "gap_at_Γ_eV": {"r²SCAN+rVV10": 4.63, "PBE0-D3(BJ)": 6.62}}, "before the top": {"distances_Å": {"M–X": 1.61, "M–Y": 2.77, "Y–H": 1.0, "X–H": 1.45}, "Bader_charges": {"M": 3.25, "X": -1.59, "Y": -0.81, "H": 0.73}, "Y's_neighbours_Å": "H 1.00", "other_bonds_changed": {"made": {"Al–O": 1}}, "gap_at_Γ_eV": {"r²SCAN+rVV10": 4.65, "PBE0-D3(BJ)": 6.63}}, "top": {"distances_Å": {"M–X": 1.64, "M–Y": 2.58, "Y–H": 1.16, "X–H": 1.19}, "Bader_charges": {"M": 3.25, "X": -1.56, "Y": -0.82, "H": 0.68}, "other_bonds_changed": {"made": {"Al–F(Y)": 1, "Al–O": 1}}, "gap_at_Γ_eV": {"r²SCAN+rVV10": 4.64, "PBE0-D3(BJ)": 6.62}}, "products": {"distances_Å": {"M–X": 1.77, "M–Y": 1.77, "Y–H": 2.43, "X–H": 0.97}, "Bader_charges": {"M": 3.27, "X": -1.47, "Y": -0.89, "H": 0.65}, "Y's_neighbours_Å": "Si 1.77, Al 2.05", "other_bonds_changed": {"made": {"Al–F(Y)": 1}}, "gap_at_Γ_eV": {"r²SCAN+rVV10": 4.66, "PBE0-D3(BJ)": 6.61}}, "atoms_about_M_at_the_top_Å": "Si(M) 0.00 0.00 0.00; O -0.96 -0.15 1.26; O 1.09 -1.18 -0.13; O -0.89 0.00 -1.36; O(X) 0.99 1.31 0.10; H(H) 0.09 2.08 0.11; F(Y) -1.00 2.37 -0.16; Al -1.14 1.64 -2.22; Si -2.22 0.67 1.91; Al 1.93 1.87 -1.38; O 0.67 1.80 -2.63; O 2.92 0.41 -1.71; O -3.32 1.20 0.85; O 1.16 3.60 -0.98; O -2.94 2.05 -1.68; O -1.18 3.40 -2.56; O 0.22 4.62 1.47; Si 1.01 4.87 0.00", "rates": {"25 °C": {"log10_prefactor_per_s": 13.2, "log10_rate_once_there_per_s": 11.5, "log10_rate_at_1_bar_per_s": 9.5, "its_range_over_the_methods": [6.2, 9.5], "free_energy_of_reaction_eV": -0.22}, "400 °C": {"log10_prefactor_per_s": 12.7, "log10_rate_once_there_per_s": 12.0, "log10_rate_at_1_bar_per_s": 6.9, "its_range_over_the_methods": [5.4, 6.9], "free_energy_of_reaction_eV": 0.37}, "900 °C": {"log10_prefactor_per_s": 12.6, "log10_rate_once_there_per_s": 12.2, "log10_rate_at_1_bar_per_s": 6.1, "its_range_over_the_methods": [5.2, 6.1], "free_energy_of_reaction_eV": 1.13}}}}], "run_times": ["r²SCAN+rVV10 relaxation of the film alone, in VASP, 3 runs (112 atoms): 148 to 223 s each on 16 vCPUs (AMD EPYC).", "a search for the reaction's paths with the learned potential PET-MAD and D3(BJ), 3 runs (114 atoms): 5,609 to 9,285 s each on 8 vCPUs (AMD EPYC, Intel Xeon).", "r²SCAN+rVV10 search for the saddle and its two sides, in VASP, with the learned potential PET-MAD choosing the steps, 8 runs (114 atoms): 1,183 to 9,785 s each on 16 vCPUs (AMD EPYC, Intel Xeon).", "r²SCAN+rVV10 relaxation of the products, in VASP, with the learned potential PET-MAD choosing the steps, 8 runs (114 atoms): 182 to 475 s each on 16 vCPUs (AMD EPYC).", "single points in r²SCAN+rVV10, then rev-vdW-DF2, then r²SCAN, then PBE0-D3(BJ), in VASP, 17 runs (2 to 114 atoms): 238 to 2,147 s each on 16 vCPUs (AMD EPYC, Intel Xeon).", "r²SCAN+rVV10 vibrations of the reacting atoms, by finite differences, in VASP, 22 runs (112 to 114 atoms): 448 to 1,819 s each on 16 vCPUs (AMD EPYC, Intel Xeon).", "r²SCAN+rVV10 single points with no spin, opposed spins and as a triplet, in VASP, 11 runs (114 atoms): 683 to 1,797 s each on 16 vCPUs (AMD EPYC, Intel Xeon).", "r²SCAN+rVV10 relaxation of the film once the gas is taken out, in VASP, with the learned potential PET-MAD choosing the steps, 8 runs (112 atoms): 193 to 1,001 s each on 16 vCPUs (AMD EPYC, Intel Xeon).", "r²SCAN+rVV10 relaxation and vibrations of the free gas, in VASP (2 atoms): 341 s on 16 vCPUs (Intel Xeon)."]}